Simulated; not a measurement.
{"formula": "Tl4Mg3Cl10", "space_group": "I4/mmm", "property": "effective masses", "method": {"name": "r²SCAN+rVV10 without spin–orbit coupling or phonons, as the bare bands' conductivity masses, averaged over each edge's carriers at 300 K", "program": "The DFT code and BoltzTraP2 26.3.1", "known_error": "Without spin–orbit coupling, masses in compounds of Tl, Pb, Bi, Po or At can be far off, and in our tests on two lead chalcogenides were about four times the measured ones or more."}, "notes": ["A carrier's mass is the harmonic mean over directions.", "The distance to the next band is the least at one k-point, among the states within 0.1 eV of the edge.", "Spin–orbit coupling on its heavy atoms can change the masses markedly.", "Coordinates of k are in the reciprocal axes of the conventional cell.", "The remaining notes are on the crystal's structure and ground state.", "Without spin–orbit coupling, the gap in r²SCAN+rVV10 of a halide of Tl or Pb is typically about 10% too narrow.", "With spin–orbit coupling a gap in r²SCAN+rVV10 is usually too narrow, so it needn't be nearer the real one than the gap without."], "structure": {"cell": {"a": 4.93, "c": 35.468}, "sites": [["Tl", "4e", 0, 0, 0.2987], ["Tl", "4e", 0, 0, 0.4316], ["Mg", "2a", 0, 0, 0], ["Mg", "4e", 0, 0, 0.141], ["Cl", "4c", 0, 0.5, 0], ["Cl", "4e", 0, 0, 0.0698], ["Cl", "4e", 0, 0, 0.21], ["Cl", "8g", 0, 0.5, 0.138]], "relaxed_in": "r²SCAN+rVV10", "starting_structure": "a calculated one from the Alexandria database"}, "values": {"electron_mass_mₑ": 0.6, "electron_masses_by_direction_mₑ": {"in the ab plane": 0.4, "along c": 20}, "electron_density_of_states_mass_mₑ": 1.6, "effective_density_of_conduction_states_at_300_K_per_cm3": 5e+19, "conduction_bottom_at": "zone-boundary point k = (0.5, 0, 0.5)", "distance_to_the_next_conduction_band_eV": 0.13, "hole_mass_mₑ": 2.2, "hole_masses_by_direction_mₑ": {"in the ab plane": 1.6, "along c": 9.1}, "hole_density_of_states_mass_mₑ": 5.3, "effective_density_of_valence_states_at_300_K_per_cm3": 3.1e+20, "valence_top_at": "near k = (0.45, 0, 0.01)", "distance_to_the_next_valence_band_eV": 0.0}, "ground_state": {"method": "r²SCAN+rVV10", "program": "dft", "energy_above_hull_meV_per_atom": 14, "magnetic_order": "none"}, "run_times": {"this_property": ["r²SCAN+rVV10 single point with band energies, 6 runs (17 atoms, 25 k-points): from 9 s (bands at 22 k-points) to 30 s (bands at 320 k-points) on 16 vCPUs, summing to 1.7 min.", "r²SCAN+rVV10 single point with band energies (17 atoms, 25 k-points, bands at 1 k-point): 10 s on 4 vCPUs (Intel Xeon).", "BoltzTraP2, band interpolation and Boltzmann transport (17 atoms, 9 bands, 407 irreducible k-points): 10 s on 4 vCPUs (AMD EPYC).", "Together these used 28 vCPU-minutes."]}}